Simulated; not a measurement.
{"formula": "V8AlGe2", "space_group": "C2/m", "property": "electric field gradients and quadrupole couplings", "method": {"name": "r²SCAN", "program": "dft", "known_error": "In our tests on 74 crystals, none a known magnet or with a U, 83 quadrupole couplings lay typically 10% from the measured ones, but small ones can be far off, and in four salts with nearly degenerate d orbitals Fe's Mössbauer splittings were mostly 1.6 to 3 times too large."}, "notes": ["The gradients are for atoms at rest. Vzz is the tensor's principal value of largest size. A coupling is the size of eQVzz/h, for the isotope's tabulated quadrupole moment Q (Stone, IAEA, INDC(NDS)-0833, 2021). A site's number counts its element's sites in the structure's order.", "The gradients are those of the magnetic state, whose order, uneven filling of the orbitals or slight distortion can give a site a gradient or an asymmetry that the structure's symmetry forbids. Where it makes a site's atoms differ, the largest is given. An NQR line leaves out the hyperfine field of that order, which would split it.", "The remaining notes are on the crystal's structure and ground state.", "r²SCAN can give a metal moments that are too large, or that the real one lacks, and can choose the wrong order."], "caution": "Some of these results are doubtful; see the notes after them.", "structure": {"cell": {"a": 12.645, "b": 4.221, "c": 6.521, "beta": 119.63}, "sites": [["V", "4i", 0.095, 0, 0.4506], ["V", "4i", 0.1809, 0, 0.8895], ["V", "4i", 0.3554, 0, 0.8034], ["V", "4i", 0.4643, 0, 0.2631], ["Al", "2a", 0, 0, 0], ["Ge", "4i", 0.286, 0, 0.3415]], "relaxed_in": "r²SCAN", "starting_structure": "a calculated one from the Alexandria database"}, "values": {"sites": {"V1": {"Vzz_1e21_V_per_m2": 4.52, "asymmetry": 0.38, "isotope": "51V", "quadrupole_coupling_size_MHz": 5.68, "highest_NQR_line_MHz": 1.2}, "V2": {"Vzz_1e21_V_per_m2": 2.29, "asymmetry": 0.49, "isotope": "51V", "quadrupole_coupling_size_MHz": 2.88, "highest_NQR_line_MHz": 0.601}, "V3": {"Vzz_1e21_V_per_m2": -3.26, "asymmetry": 0.03, "isotope": "51V", "quadrupole_coupling_size_MHz": 4.1, "highest_NQR_line_MHz": 0.878}, "V4": {"Vzz_1e21_V_per_m2": -1.2, "asymmetry": 0.73, "isotope": "51V", "quadrupole_coupling_size_MHz": 1.5, "highest_NQR_line_MHz": 0.304}, "Al": {"Vzz_1e21_V_per_m2": 2.0, "asymmetry": 0.1, "Vzz_axis": "at 68° to its shortest bond (to V)", "isotope": "27Al", "quadrupole_coupling_size_MHz": 7.1, "highest_NQR_line_MHz": 2.12}, "Ge": {"Vzz_1e21_V_per_m2": -3.74, "asymmetry": 0.84, "isotope": "73Ge", "quadrupole_coupling_size_MHz": 17.7, "highest_NQR_line_MHz": 2.78}}}, "ground_state": {"method": "r²SCAN", "program": "dft", "energy_above_hull_meV_per_atom": 78, "magnetic_order": "antiferromagnetic"}, "notes_on_the_results": {"notes": ["By Löwdin's projections, Al's p orbital along the axis of Vzz holds 0.80 electrons, and the two across it 0.96 each on average. These counts move charge from anions to cations, so they compare only between sites with like neighbours, and to about 0.03 electron. In our tests an imbalance of under 0.2 electron followed the gradient poorly.", "At V1, V2, V3, V4 and Ge, a coarser mesh of k-points may change the gradient by up to a quarter, or by 0.04 × 10²¹ V/m² where it is small.", "Where the asymmetry is near 1, Vzz's sign and axis say little."]}, "run_times": {"this_property": ["r²SCAN single point with electric field gradients, 2 runs (22 atoms, spin-polarised): 3.2 min (288 k-points) and 6.2 min (616 k-points) on 16 vCPUs (AMD EPYC).", "r²SCAN single point (22 atoms, 324 k-points, spin-polarised): 4.1 min on 16 vCPUs (AMD EPYC).", "Together these used 3.6 vCPU-hours."]}}